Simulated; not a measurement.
{"property": "capture of carriers at a defect's level", "host": "β-Ga₂O₃", "formula": "Ga2O3", "space_group": "C2/m", "defect": "Fe on a site of Ga next to Li on a site of Ga", "symbol": "Fe_Ga–Li_Ga", "level": "(+2/+1)", "lies_on": "site 1 of Ga's 2 kinds (4 O at a mean 1.84 Å in the crystal) and site 2 of Ga's 2 kinds (6 O at a mean 2.00 Å in the crystal)", "series": ["Capture at the levels of Fe_Ga–Li_Ga in β-Ga₂O₃", "Capture at the (+2/+1) level of Fe_Ga in β-Ga₂O₃, alone and with a neighbouring defect", "Capture at the (+2/+1) level of Li_Ga in β-Ga₂O₃, alone and with a neighbouring defect"], "method": "Every value is calculated by DFT, and not measured, in our plane-wave PAW DFT code. Each is under its method's name: the screened hybrid HSE06; DD-r²SCAN, which is r²SCAN with a share of 1/ε∞ = 0.265 of unscreened exact exchange; the middle-range hybrid HISS; or plain r²SCAN, whose gap is too narrow. The cell has 170 sites, on r²SCAN's lattice, with one mean-value k-point and smooth cutoffs centred on 510 eV (HSE06 and HISS) and 540 eV (DD-r²SCAN and r²SCAN). Each charge's start came from a search of many sites, shapes and spins in r²SCAN and HSE06, on an earlier build. HSE06 relaxed those starts. To find two states that a downhill path joins, one charge's structure is then given the other charge and relaxed. Each method relaxed both states at those spins, and followed each along the line through the minima, with closed shells kept unpolarised. Lower electronic states were searched for at both minima's structures, and not at the other points. The points take a looser SCF tolerance than the default, which moved a test's energy by under 0.2 meV. Where the carrier leaves its orbital on the defect, the difference of the two curves is extended as a straight line. Levels have Kumagai and Oba's correction (Phys. Rev. B 89, 195205), and count from that method's own band edges. The ions beyond the cell are added, as a second vibration that a point charge displaces, to the relaxation energies, Huang–Rhys factors, light, barriers and cross-sections. Cross-sections follow Alkauskas, Yan and Van de Walle (Phys. Rev. B 90, 075202), on each method's anharmonic curves. All take HSE06's electron–phonon coupling with the bands within 26 meV of the edge, uncorrected for the cell's charge, and a point charge's Sommerfeld factor at HSE06's harmonic mean mass. That analysis is by our own code. There is no spin–orbit coupling, dispersion term, vibrational entropy or narrowing of the gap by vibrations.", "lab_check": {"result": "This kind missed most of the marks that were set before it was compared with measurements. Only its levels passed. The figures are HSE06's, mostly for Si, Ge and GaN, and no gate oxide or silicon nitride was checked.", "levels": "Passed in HSE06 and DD-r²SCAN, and missed in the other two. 55 of 57 were found, and missed by 0.13 eV on average (10% of the gap), and by up to 0.67. DD-r²SCAN's missed by 0.13, HISS's by 0.18 and r²SCAN's by 0.28. Differences within a host missed by 0.14 eV, which is 90% of their mean size, though those over 0.2 eV had the right sign in 93% of pairs. The only three in oxides (Ga₂O₃ and ZnO) were all about 0.4 eV too shallow (34 to 71% of their depth). HSE06's gaps of GaN and AlN are 8% too narrow, and the other hybrids' 5 to 16% too wide. Oxides' gaps may be further off.", "relaxation_energies": "Missed. 20 were too large by 0.17 eV on average (53% of the measured mean), as an offset and not a factor, and the other hybrids' were larger still. In GaN about 0.07 eV of that comes from how the measured ones are defined. Changes within a host were good to 28%, and those over 0.1 eV had the right sign in 96% of pairs. Ten phonon energies were 37% too low, largely as they leave out the ions beyond the cell.", "light": "Missed. All 16 energies were too low, by 0.45 eV on average (17%; DD-r²SCAN's missed by 12% and HISS's by 11%) and by up to 1.3 in ZnO, though changes over 0.2 eV within a host all had the right sign. Ten widths in GaN were within 11% on average, but their order was unreliable.", "cross_sections": "Missed badly. 30 of 44 got a value. The 16 that release under three times their relaxation energy were off by a median factor of 10, and by up to 10⁵. The other 14 were off by a median factor of about 6,000, and by up to 10¹⁰ or more, nearly all too low, as were all 7 at attractive centres.", "barriers": "Missed. The cross-sections' own had a value for only 11, which missed by 0.02 eV on average, or as much as their size. Of the 16 classical barriers on the curves, 8 were under 0.1 eV, and the rest were 0.12 to 2.3 eV. So a high barrier or a small cross-section here doesn't show that the real capture is slow."}, "known_error": "A random sample, of 69 levels of 25 defects, was repeated in HSE06 in a cell about twice as large, at one k-point. In gaps over 2 eV the levels moved by 0.3% of the gap on average, the relaxation energies by 1.5% of their mean and the barriers by 5% of theirs. In narrower gaps those were 1.3%, 7% and 27%, the last mostly in a few cases. Cross-sections typically moved under twofold, but at worst by over 10⁵ (in Ge). By the later, fuller set of those repeats, about one in nine distances between the minima, and one in seven Huang–Rhys factors, moved by 10% or more. Searching 26 crossings in all coordinates changed their barriers by about 20% of their mean, and lowered 5 by over 0.1 eV. In a small cell, VASP's HSE06 repeated 172 sums of the two relaxation energies to 0.3% of their mean in the wider gaps, and to 0.5% in the narrower. In one more it ended in another electronic state, and was 55% higher. A barrier that rests on an extended curve is rough. Searching 61 defects again, with three times the random moves, found a lower state at 7 of their 183 stable charges (4%).", "definitions": "Q is the mass-weighted distance along the straight line from the higher charge's minimum (x = 0) to the lower's (x = 1). A charge's relaxation energy is its energy at the other's structure above its own minimum. Its phonon energy is from the cell's curvature along Q about that minimum, and its Huang–Rhys factor counts the phonons in its relaxation. A barrier on the curves is the least classical energy at which the two states meet, with the carrier at its band's edge. Tunnelling or a crossing off the line can make a real activation energy far lower, and a repulsive centre's field adds to it. Marcus's is (released − λ)²/4λ, for the mean relaxation energy λ, where the two are within twofold. A capture is inverted if it releases more than the final charge's relaxation energy. Light's energies are vertical ones, between the level and that band's edge. They're given where they lie in the gap and both charges keep the carrier on the defect, and don't show that it glows. A width is at half height, for a Gaussian. It takes one vibration along the line for all those in the cell, and so is narrower than they would give wherever soft and stiff ones both take part. A cross-section is for direct capture by many phonons alone, into one final structure, and is the coefficient over √(3kT/m), with the density-of-states mass. It leaves out capture through excited or hydrogen-like states, other vibrations, Auger capture and light, so a real one can be far larger. The carrier is taken to be in its band, though many oxides trap holes by themselves. A host's atom between the sites, with an empty site beside it, has sometimes just swung aside by about 1 Å, with its bonds whole. A small v is a vacancy.", "notes_with_values_in_HSE06_unless_they_name_another_method": ["In this host HSE06 traps a hole with no defect, about 0.24 eV from its band's edge. So a defect binds one only by as much as its level is deeper than that.", "Some of these results are doubtful; see the notes after them."], "band_gap_eV": {"HSE06": 4.21, "DD-r²SCAN": 5.54, "HISS": 5.39, "r²SCAN": 3.02}, "level_above_valence_band_eV": {"HSE06": 0.4, "DD-r²SCAN": 0.61, "HISS": 0.69, "r²SCAN": 0.3}, "distance_between_the_minima_u½Å": {"HSE06": 1.85, "DD-r²SCAN": 1.84, "HISS": 2.09, "r²SCAN": 1.74}, "longest_move_of_an_atom_Å": {"HSE06": 0.16, "DD-r²SCAN": 0.15, "HISS": 0.19, "r²SCAN": 0.16}, "part_of_each_relaxation_energy_from_ions_beyond_the_cell_eV": 0.3, "states": [{"charge": 2, "net_spin_μB": 5, "structure_in_HSE06": "One Fe lies on a 6-fold site of Ga, with 6 O at 1.68 to 2.01 Å. One Li lies on a 4-fold site of Ga, with 4 O at 1.83 to 2.00 Å. Those two atoms are 3.38 Å apart.", "relaxation_is_a_rough_one_from_an_extended_curve_in": "r²SCAN", "relaxation_energy_eV": {"HSE06": 0.92, "DD-r²SCAN": 0.89, "HISS": 1.15, "r²SCAN": 0.86}, "phonon_energy_meV": {"HSE06": 42, "DD-r²SCAN": 41, "HISS": 44, "r²SCAN": 42}, "Huang_Rhys_factor": {"HSE06": 18.0, "DD-r²SCAN": 18.0, "HISS": 23.0, "r²SCAN": 17.0}}, {"charge": 1, "net_spin_μB": 6, "structure_in_HSE06": "One Fe lies on a 6-fold site of Ga, with 6 O at 1.71 to 2.13 Å. One Li lies on a 4-fold site of Ga, with 4 O at 1.85 to 1.96 Å. Those two atoms are 3.31 Å apart.", "relaxation_energy_eV": {"HSE06": 1.09, "DD-r²SCAN": 1.1, "HISS": 1.33, "r²SCAN": 0.97}, "phonon_energy_meV": {"HSE06": 43, "DD-r²SCAN": 43, "HISS": 44, "r²SCAN": 42}, "Huang_Rhys_factor": {"HSE06": 22.0, "DD-r²SCAN": 22.0, "HISS": 27.0, "r²SCAN": 20.0}}], "electron_capture": {"reaction": "Fe_Ga–Li_Ga(+2) + e⁻ → Fe_Ga–Li_Ga(+1)", "centre": "attractive", "energy_released_eV": {"HSE06": 3.81, "DD-r²SCAN": 4.93, "HISS": 4.71, "r²SCAN": 2.72}, "barrier_rests_on_an_extended_curve_in": "HSE06, DD-r²SCAN, HISS and r²SCAN", "barrier_on_the_curves_eV": {"DD-r²SCAN": "over 2.5"}, "Marcus's_barrier_eV": {"HSE06": 1.95, "DD-r²SCAN": "over 2.5", "HISS": 2.42, "r²SCAN": 0.89}, "emitted_light_eV": {"HSE06": 2.72, "DD-r²SCAN": 3.83, "HISS": 3.38, "r²SCAN": 1.75}, "its_width_at_0_K_eV": {"HSE06": 0.59, "DD-r²SCAN": 0.6, "HISS": 0.62, "r²SCAN": 0.55}, "doubts_on_the_cross_section": "In HSE06 the capture releases over three times its relaxation energy, where one vibration gives far too little, and other routes usually take over. An attractive centre often captures much faster through its hydrogen-like states.", "direct_multiphonon_cross_section_at_300_K_cm²": {"HSE06": "under 1e-24", "DD-r²SCAN": "under 1e-24", "HISS": "under 1e-24", "r²SCAN": 8.8e-22}, "in_HSE06": {"coupling_eV_per_u½Å": 0.007, "coupling_taken_at": "Fe_Ga–Li_Ga(+1)", "Sommerfeld_factor_at_300_K": 15.0}}, "hole_capture": {"reaction": "Fe_Ga–Li_Ga(+1) + h⁺ → Fe_Ga–Li_Ga(+2)", "centre": "repulsive", "energy_released_eV": {"HSE06": 0.4, "DD-r²SCAN": 0.61, "HISS": 0.69, "r²SCAN": 0.3}, "barrier_rests_on_an_extended_curve_in": "HISS", "barrier_on_the_curves_eV": {"HSE06": 0.09, "DD-r²SCAN": 0.03, "HISS": 0.06}, "Marcus's_barrier_eV": {"HSE06": 0.09, "DD-r²SCAN": 0.04, "HISS": 0.06, "r²SCAN": 0.1}, "absorbed_light_that_frees_the_carrier_eV": {"HSE06": 1.49, "DD-r²SCAN": 1.71, "HISS": 2.01, "r²SCAN": 1.27}, "doubts_on_the_cross_section": "With the coupling at Fe_Ga–Li_Ga(+1) instead, HSE06 gives 2.9e-20 cm². A point charge overstates the repulsion of so heavy or weakly screened a carrier.", "direct_multiphonon_cross_section_at_300_K_cm²": {"HSE06": 1.4e-21, "DD-r²SCAN": 1.3e-20, "HISS": 3.5e-21, "r²SCAN": 7.1e-22}, "its_range_among_the_hybrids_in_decades": 1.0, "in_HSE06": {"coupling_eV_per_u½Å": 0.012, "coupling_taken_at": "Fe_Ga–Li_Ga(+2)", "Sommerfeld_factor_at_300_K": 1.4e-05, "coefficient_at_300_K_cm³_per_s": 8.3e-15, "cross_section_cm²": {"150 K": 2.4e-23, "450 K": 1.1e-20}, "its_activation_energy_near_300_K_eV": 0.14}}, "agreement_between_methods": {"the_level_lies": {"in the gap's lower half": "HSE06, DD-r²SCAN, HISS and r²SCAN"}, "the_lower_barrier_on_the_curves_is": {"the hole's": "HSE06, DD-r²SCAN, HISS and r²SCAN"}, "the_electron's_capture_is": {"inverted": "HSE06, DD-r²SCAN, HISS and r²SCAN"}, "the_hole's_capture_is": {"not inverted": "HSE06, DD-r²SCAN, HISS and r²SCAN"}, "range_of_λ_among_the_hybrids_as_percent_of_its_mean": 23}, "atoms_in_HSE06": {"orbital_that_takes_the_carrier": "By Löwdin's projections at x = 0.5 and one k-point, which can make like atoms differ, it has 30% on Fe1 (mostly d), 19% on O2 (mostly p), 14% on O5 (mostly p), 14% on O8 (mostly p) and 9% on O4 (mostly p), and 1% on the half of the atoms that is furthest from the defect.", "bonds_and_near_distances_that_change_most_Å_from_+2_to_+1": ["O8–Fe1 1.969 → 2.127", "O2–Fe1 1.824 → 1.970", "O2–Ga2 2.089 → 1.955", "O5–Fe1 1.892 → 1.976", "Ga1–O8 2.115 → 2.033", "Ga1–O1 2.120 → 2.043"], "columns": "atom | place at x = 0, in Å from the defect's middle | move to x = 1, in Å | moments at x = 0 and 1, in μB | Bader charges likewise", "nearest_atoms": ["Fe1 | -0.02 -0.74 1.52 | 0.00 -0.01 0.00 | 2.61 3.47 | 2.03 2.01", "Li1 | 0.02 0.74 -1.52 | 0.01 -0.03 0.06 | 0.01 0.01 | 0.89 0.89", "O1 | 0.24 0.54 0.46 | 0.02 0.05 0.02 | 0.34 0.12 | -0.91 -1.03", "O2 | 0.24 -2.14 0.38 | 0.05 -0.14 -0.06 | 0.05 0.14 | -1.13 -1.28", "O3 | 1.29 0.74 -2.83 | 0.00 0.00 0.02 | 0.00 0.00 | -1.37 -1.37", "O4 | -1.86 -0.77 1.19 | -0.05 0.00 -0.04 | 0.03 0.08 | -1.20 -1.27", "O5 | 1.78 -0.77 2.11 | 0.07 0.01 0.07 | -0.05 0.04 | -1.18 -1.28", "O6 | -1.12 -0.75 -1.89 | 0.00 -0.04 0.04 | 0.74 0.76 | -0.85 -0.83", "O7 | -1.11 2.28 -1.80 | 0.00 -0.01 0.01 | 0.78 0.79 | -0.82 -0.82", "O8 | -0.21 0.67 2.89 | 0.02 0.13 0.09 | -0.03 0.07 | -1.23 -1.32", "O9 | -0.20 -2.21 2.87 | 0.00 0.01 -0.01 | -0.01 0.00 | -1.26 -1.28", "Ga1 | -0.03 2.32 1.58 | 0.00 -0.05 0.01 | 0.01 0.01 | 2.05 2.05", "Ga2 | -0.04 -3.85 1.55 | 0.02 0.02 -0.08 | 0.00 0.01 | 2.05 2.05"]}, "curves_in_HSE06": {"columns": "x | Q in u½Å | the cell's energy in eV above its own minimum, of Fe_Ga–Li_Ga(+2) | of Fe_Ga–Li_Ga(+1). Brackets mark a point that the curve leaves out, as one charge's electrons are changing their state there or before it, and a dash one that wasn't obtained.", "points": ["-1.68 | -3.11 | 2.631 | –", "-1.28 | -2.36 | 1.425 | (4.310)", "-0.87 | -1.61 | 0.622 | 2.885", "-0.45 | -0.83 | 0.156 | 1.704", "0.00 | 0.00 | 0.000 | 0.791", "0.25 | 0.46 | 0.044 | 0.439", "0.50 | 0.92 | 0.170 | 0.192", "0.75 | 1.39 | 0.368 | 0.047", "1.00 | 1.85 | 0.624 | 0.000", "1.43 | 2.64 | (0.904) | 0.135", "1.90 | 3.52 | – | 0.593", "2.40 | 4.43 | – | 1.395", "2.92 | 5.40 | – | 2.593"]}, "host_crystal": {"primitive_cell_Å": ["0.0000 3.0398 0.0000", "-1.3888 0.0000 5.6410", "6.1283 -1.5199 0.0022"], "supercell_matrix": [[-2, -2, -1], [-4, 1, 0], [1, -1, -2]], "nearest_image_Å": 12.6, "means_over_directions_in_r²SCAN": {"optical_permittivity": 3.78, "static_permittivity": 11.0, "mean_longitudinal_optical_phonon_meV": 80}, "masses_of_one_band_and_valley_in_HSE06": {"electron": {"density_of_states": 0.27, "harmonic_mean": 0.27}, "hole": {"density_of_states": 3.7, "harmonic_mean": 3.6}}}, "notes_on_the_results": {"notes_with_values_in_HSE06_unless_they_name_another_method": ["In r²SCAN the search's lowest Fe_Ga–Li_Ga(+1) had a net spin of 4 μB, but that method's values here are at HSE06's spin.", "At the other charge's structure Fe_Ga–Li_Ga(+1) has a lower electronic state than the one whose values are given: by 0.10 eV in HSE06 (net spin 4 μB) and 0.54 eV in r²SCAN (net spin 4 μB).", "In HISS the curves leave out one or more points at or between the minima, from where the energy or slope breaks from their trend, so barriers beyond that are less sure.", "In HISS a second electron changes its orbital between the two states, so a real capture probably passes through an excited state."]}, "run_times": ["HSE06 relaxation and search for lower electronic states in our DFT code, 3 runs (170 atoms): 37 to 44 s each on one H100.", "HSE06 in our DFT code: both charges' relaxations, the points of both curves, and the searches for lower electronic states (170 atoms): 307 s on one H100.", "HSE06 relaxation of the perfect supercell, and band edges in the primitive cell, in our DFT code (170 atoms): 19 s on one H200.", "HSE06 electron–phonon couplings with the band edges in our DFT code (170 atoms): 222 s on one H100.", "DD-r²SCAN in our DFT code: both charges' relaxations, the points of both curves, and the searches for lower electronic states (170 atoms): 637 s on one H100.", "DD-r²SCAN relaxation of the perfect supercell, and band edges in the primitive cell, in our DFT code (170 atoms): 17 s on one H200.", "HISS in our DFT code: both charges' relaxations, the points of both curves, and the searches for lower electronic states (170 atoms): 579 s on one H100.", "HISS relaxation of the perfect supercell, and band edges in the primitive cell, in our DFT code (170 atoms): 51 s on one H200.", "r²SCAN in our DFT code: both charges' relaxations, the points of both curves, and the searches for lower electronic states (170 atoms): 1,383 s on 32 vCPUs (Intel Xeon 6975P-C).", "r²SCAN relaxation of the perfect supercell, and band edges in the primitive cell, in our DFT code (170 atoms): 20 s on 32 vCPUs (AMD EPYC)."]}